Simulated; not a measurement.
{"formula": "NaB15", "space_group": "Imma", "property": "relaxed structure and ground state", "method": {"name": "rev-vdW-DF2", "program": "VASP 6.6.1", "in_general": "The crystal is relaxed with density functional theory in VASP, a plane-wave PAW code, using rev-vdW-DF2, a nonlocal van der Waals functional, with spin. DFT starts from a learned potential's guess (PET-MAD or PET-OMat) where that lies near the starting structure, and from the starting structure too where the guess goes far. A few collinear magnetic orders are tried wherever a moment survives, and the relaxation keeps the starting symmetry unless such an order lowers it. All this is at 0 K, for perfectly ordered crystals, without zero-point energy, spin–orbit coupling or a Hubbard U. VASP gives the energies, forces and stresses, and our own optimiser moves the atoms and the cell, with the stress corrected for the finite cutoff."}, "structure": {"cell": {"a": 5.832, "b": 10.271, "c": 8.422}, "sites": [["Na", "4e", 0, 0.25, 0.1618], ["B", "4e", 0, 0.25, 0.7538], ["B", "8h", 0, 0.102, 0.6523], ["B", "8h", 0, 0.1458, 0.8952], ["B", "8h", 0, 0.165, 0.4527], ["B", "16j", 0.1609, 0.0477, 0.3343], ["B", "16j", 0.2479, 0.0814, 0.5361]], "relaxed_in": "rev-vdW-DF2", "starting_structure": "a calculated one from the Materials Project", "before_relaxation": {"space_group": "Imma", "cell": {"a": 5.837, "b": 10.263, "c": 8.427}, "sites": [["Na", "4e", 0, 0.25, 0.1617], ["B", "4e", 0, 0.25, 0.7557], ["B", "8h", 0, 0.1026, 0.6514], ["B", "8h", 0, 0.1452, 0.8965], ["B", "8h", 0, 0.1648, 0.4522], ["B", "16j", 0.1605, 0.0471, 0.3343], ["B", "16j", 0.2473, 0.0815, 0.5357]]}}, "values": {"volume_Å3_per_atom": 7.88, "density_g_per_cm3": 2.44, "formation_energy_eV_per_atom": -0.06, "band_gap_eV": 0.0, "magnetic_order": "none"}, "notes_on_the_results": {"notes": ["Relaxed NaB₁₅: space group Imma, 32 atoms in the primitive cell, 7.88 Å³ per atom, 2.44 g/cm³", "Neighbours: Na has 16 B at 2.49 to 2.87 Å [4 more B at 3.19 Å]. B1 has 4 B (2 at 1.60 and 2 at 1.74 Å). B2 has 7 B (6 at 1.74 to 1.80 and 1 at 2.09 Å). B3 has 5 B (3 at 1.60 to 1.71 and 2 at 2.09 to 2.14 Å) and 1 Na at 2.49 Å. B4 has 6 B (1 at 1.75, 1 at 1.80 and 4 at 1.82 Å) and 1 Na at 2.60 Å. B5 has 6 B at 1.76 to 1.88 Å and 2 Na at 2.70 and 2.87 Å. B6 has 6 B at 1.71 to 1.82 Å and 1 Na at 2.82 Å. The shortest Na–Na distance is 3.27 Å.", "Formation energy: −0.060 eV per atom, from bcc Na (space group Im-3m) and α-rhombohedral B (space group R-3m).", "Magnetism: no moments survive from a start with parallel spins.", "Band gap (rev-vdW-DF2): none, as the valence and conduction bands overlap, by at least 0.09 eV. The density of states at the Fermi level, averaged over about 0.1 eV, is under 0.02 per eV per atom."]}, "run_times": {"this_calculation": ["The learned potential PET-MAD, first guess at the structure, which DFT may not use (32 atoms): 14 s on 4 vCPUs (Intel Xeon).", "VASP, rev-vdW-DF2 single point, 2 runs (32 atoms): 37 s (24 k-points, spin-polarised, light settings) and 68 s (192 k-points) on 32 vCPUs (AMD EPYC).", "The learned potential PET-OMat, finite-difference Hessian to precondition DFT's relaxation (32 atoms): 12 s on 4 vCPUs (AMD EPYC).", "VASP, rev-vdW-DF2 relaxation (32 atoms, 75 k-points, 4 steps): 2.5 min on 32 vCPUs (Intel Xeon).", "VASP, rev-vdW-DF2 single point with band energies (32 atoms, 192 k-points, bands at 419 k-points): 13 min on 32 vCPUs (Intel Xeon).", "Together these used 9.5 vCPU-hours."]}}